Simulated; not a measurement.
{"formula": "BaSrZnS3", "space_group": "Pnma", "property": "electric field gradients and quadrupole couplings", "method": {"name": "r²SCAN+rVV10", "program": "dft", "known_error": "In our tests on 74 crystals, 83 quadrupole couplings of various elements lay typically 10% from the measured ones, and within 25% four times in five, though small ones can be far off."}, "notes": ["The gradients are for atoms at rest. Vzz is the tensor's principal value of largest size. A coupling is the size of eQVzz/h, for the isotope's tabulated quadrupole moment Q (Stone, IAEA, INDC(NDS)-0833, 2021). A site's number counts its element's sites in the structure's order.", "The remaining notes are on the crystal's structure and ground state.", "The gap in r²SCAN+rVV10 is typically 20 to 30% too narrow, by our tests."], "caution": "Some of these results are doubtful; see the notes after them.", "values": {"sites": {"Ba": {"Vzz_1e21_V_per_m2": 3.11, "asymmetry": 0.84, "isotope": "137Ba", "quadrupole_coupling_size_MHz": 17.7, "highest_NQR_line_MHz": 9.84}, "Sr": {"Vzz_1e21_V_per_m2": 3.72, "asymmetry": 0.73, "isotope": "87Sr", "quadrupole_coupling_size_MHz": 27.4, "highest_NQR_line_MHz": 4.37}, "Zn": {"Vzz_1e21_V_per_m2": -3.55, "asymmetry": 0.01, "Vzz_axis": "at 26° to its shortest bond (to S)", "isotope": "67Zn", "quadrupole_coupling_size_MHz": 10.5, "highest_NQR_line_MHz": 3.14}, "S1": {"Vzz_1e21_V_per_m2": 6.37, "asymmetry": 0.06, "isotope": "33S", "quadrupole_coupling_size_MHz": 10.7, "highest_NQR_line_MHz": 5.35}, "S2": {"Vzz_1e21_V_per_m2": 6.93, "asymmetry": 0.31, "isotope": "33S", "quadrupole_coupling_size_MHz": 11.6, "highest_NQR_line_MHz": 5.9}, "S3": {"Vzz_1e21_V_per_m2": 8.37, "asymmetry": 0.73, "isotope": "33S", "quadrupole_coupling_size_MHz": 14.0, "highest_NQR_line_MHz": 7.61}}}, "structure": {"cell": {"a": 8.935, "b": 4.182, "c": 16.093}, "sites": [["Ba", "4c", 0.0745, 0.25, 0.2052], ["Sr", "4c", 0.2709, 0.25, 0.9554], ["Zn", "4c", 0.1354, 0.25, 0.6333], ["S", "4c", 0.1879, 0.25, 0.7758], ["S", "4c", 0.3583, 0.25, 0.5597], ["S", "4c", 0.4943, 0.25, 0.1007]], "relaxed_in": "r²SCAN+rVV10", "starting_structure": "a calculated one from the Open Quantum Materials Database"}, "ground_state": {"method": "r²SCAN+rVV10", "program": "dft", "energy_above_hull_meV_per_atom": 28, "magnetic_order": "none"}, "notes_on_the_results": {"notes": ["Among the atoms of Zn, Vzz lies along 2 different directions.", "Where the asymmetry is near 1, Vzz's sign and axis say little."]}, "run_times": {"this_property": ["r²SCAN+rVV10 single point with electric field gradients (24 atoms, 72 k-points): 16 s on 16 vCPUs (AMD EPYC)."]}}